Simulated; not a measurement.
{"formula": "K3Au3Sb2", "space_group": "R-3m", "property": "point defect", "of": {"defect": "O on Sb's site"}, "method": {"name": "HSE06 supercell at one k-point, with the atoms held where r²SCAN+rVV10 left them after a search in PBEsol, and corrected for its size", "program": "VASP 6.6.1, with our DFT code for the band gap and the permittivities, and pydefect 0.10.1 for the correction"}, "notes": ["Charges from +1 to −1 were calculated, in a supercell of 48 atoms whose images lie 11.8 Å apart. There, at one mean-value k-point, away from Γ, VASP relaxed nine defect structures with PBEsol, and then, with r²SCAN+rVV10, the best at each charge that the defect held. A relaxation stops, often at its first step in the second functional, once it is predicted to gain under 4 meV more in the first or 8 meV in the second, and that gain is counted. One that runs out of steps may have up to 50 meV left. The size correction (after Kumagai and Oba) uses a static permittivity of 14.5 to 17.2 by axis.", "Only the nearest neighbours are listed, so longer bonds may be left out.", "The remaining notes are on the crystal's structure and ground state.", "Without spin–orbit coupling, a narrow gap in r²SCAN+rVV10 of a compound of Sb, Te, Hg or Tl can be too wide as well as too narrow.", "With spin–orbit coupling a gap in r²SCAN+rVV10 is usually too narrow, so it needn't be nearer the real one than the gap without."], "structure": {"cell": {"a": 6.154, "c": 21.542}, "sites": [["K", "3a", 0, 0, 0], ["K", "6c", 0, 0, 0.4204], ["Au", "9d", 0.5, 0, 0.5], ["Sb", "6c", 0, 0, 0.2599]], "relaxed_in": "r²SCAN+rVV10", "starting_structure": "a measured one from the Crystallography Open Database"}, "values": {"host_band_gap_eV": 1.39, "stable_charges": [1, -1], "further_charges_may_be_stable": true, "transition_levels": [{"charges": "+1/-1", "above_valence_band_eV": 1.08, "below_conduction_band_eV": 0.31}]}, "ground_state": {"method": "r²SCAN+rVV10", "program": "our DFT code", "energy_above_hull_meV_per_atom": 0, "magnetic_order": "none"}, "notes_on_the_results": {"notes": ["VASP then ran HSE06 on three of the defect's structures and on the perfect cell, with the atoms held. Those are the states that were stable in r²SCAN or might become so, and the hybrid hasn't tested any other charge. The valence-band top is the perfect cell's highest level, moved by r²SCAN's step from its k-point to the true top, and the gap of 1.4 eV is HSE06's by our DFT code. These values leave out spin–orbit coupling, which narrows the ground state's gap by 0.31 eV.", "As the Fermi level rises through the gap, the defect's charge goes from +1 to −1. (+1/−1) lies 1.08 eV above the valence-band top and 0.31 eV below the conduction-band bottom. It takes more than one electron at once, but there the charge 0 lies 0.05 eV higher, so near that a negative U isn't shown.", "Counting from the valence-band top, the study from r²SCAN+rVV10's energies, in the same gap, has (+1/0) at 0.97 eV; (0/−1) at 1.03 eV.", "At a charge of +1, it has 3 Au at 2.21 Å and 3 K at 3.22 to 3.31 Å, where Sb had 3 Au at 2.68 Å and 4 K at 3.46 to 3.57 Å (of which 1 K is now 4.17 Å away), and lies 0.8 Å off the site. At a charge of −1, it has 1 Au at 2.12 Å and 4 K at 2.55 to 2.72 Å, where Sb had 3 Au at 2.68 Å and 4 K at 3.46 to 3.57 Å (of which 1 K is now 4.90 Å away and 2 Au are now 3.68 Å away), and lies 1.5 Å off the site, and one K atom has moved 0.9 Å towards the defect's site."], "on_the_method": {"known_error": "Twenty donors' levels were 0.13 eV from measured ones on average, but the eight deeper than 0.1 eV were 0.3 off and the worst 1.2."}}, "run_times": {"this_property": ["Our DFT code, r²SCAN single point, 2 runs (8 atoms): 7 s (50 k-points) and 10 s (196 k-points) on 4 vCPUs (AMD EPYC).", "Our DFT code, r²SCAN single point with band energies, 2 runs (8 atoms, 50 k-points): 9 s (bands at 26 k-points) and 13 s (bands at 48 k-points) on 4 vCPUs (AMD EPYC).", "Our DFT code, HSE06 single point with band energies (8 atoms, 108 k-points, bands at 2 k-points): 86 s on 16 vCPUs (Intel Xeon).", "Our DFT code, r²SCAN single point with band energies (8 atoms, 108 k-points, bands at 4 k-points): 8 s on 4 vCPUs (Intel Xeon).", "Our DFT code, r²SCAN DFPT Γ-point phonons, permittivity and Born charges with their ground state (8 atoms, 108 k-points, 7×7×7 k-mesh for the density and further k-points of its own for the field's response): 2.6 min on 16 vCPUs (Intel Xeon).", "pydefect, finite-size charge corrections, 10 runs: 2 to 3 s each on 4 vCPUs, summing to 21 s.", "Its runs, timed or not, include those on the perfect crystal, and the semilocal search for the defect's structures."]}}